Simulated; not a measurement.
{"formula": "FeNi6Pd", "space_group": "P4/mmm", "property": "Bader charges", "method": {"name": "r²SCAN, with Bader's analysis of the density", "program": "our DFT code", "known_error": "In our tests on over 100 crystals, our DFT code's and VASP's mean charges of an element differed by 0.01 e in the median, and by about 0.3 e at most, in perchlorates, where our DFT code's match a calculation with all the electrons."}, "notes": ["Sites are numbered by element in the order of the structure's list, and are given only where an element's atoms differ by 0.05 e or more.", "A Bader charge is not an oxidation state: in a salt it's usually smaller, and in an alloy it also counts how the atoms share the space.", "Our own script averages the atoms' charges, and gives any maximum of the density on a bond between two like atoms of a non-metal or metalloid to those atoms.", "Electrons between the atoms, as in an electride, count as an atom's unless the density has a maximum there.", "The remaining notes are on the crystal's structure and ground state.", "r²SCAN puts the magnetic metals Cr, Fe and Co too low in energy beside many of their compounds, so one that has been made can seem unstable, most of all where that element is among its competing phases.", "r²SCAN can give a metal moments that are too large, or that the real one lacks, and can choose the wrong order."], "structure": {"cell": {"a": 3.566, "c": 7.092}, "sites": [["Fe", "1a", 0, 0, 0], ["Ni", "1c", 0.5, 0.5, 0], ["Ni", "1d", 0.5, 0.5, 0.5], ["Ni", "4i", 0, 0.5, 0.2398], ["Pd", "1b", 0, 0, 0.5]], "relaxed_in": "r²SCAN", "starting_structure": "a calculated one from the Alexandria database"}, "values": {"mean_charges_e": {"Fe": 0.52, "Ni": -0.02, "Pd": -0.39}, "charges_of_unlike_sites_e": {"Ni1": -0.12, "Ni2": 0.11, "Ni3": -0.03}, "mean_basin_volumes_Å3": {"Fe": 10.1, "Ni": 10.9, "Pd": 14.6}}, "ground_state": {"method": "r²SCAN", "program": "our DFT code", "energy_above_hull_meV_per_atom": 36, "magnetic_order": "ferromagnetic"}, "run_times": {"this_property": ["Our DFT code, r²SCAN single point with Bader charges (8 atoms, 968 k-points, spin-polarised): 92 s on 4 vCPUs (AMD EPYC)."]}}